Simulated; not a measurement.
{"formula": "Co5Ni3", "space_group": "I-4m2", "property": "plasma frequency and Fermi velocity", "method": {"name": "r²SCAN", "program": "The DFT code and BoltzTraP2 26.3.1", "known_error": "In our tests on 28 metals, its plasma frequencies missed the measured ones by 13% in the median and were mostly too high, most of all in the magnets Fe and FeSn, at 1.7 and 2.6 times the measured."}, "notes": ["BoltzTraP2 interpolated the bands from 4350 irreducible k-points. The sums over the Fermi surface are at 300 K, without spin–orbit coupling. The plasma frequency is Drude's, unscreened. All electrons are taken to have one mean free path λ, which isn't calculated. Correlations that make electrons heavier are left out.", "These are the figures of the magnetic order that is given, and can change much with that order.", "The remaining notes are on the crystal's structure and ground state.", "r²SCAN puts the magnetic metals Cr, Fe and Co too low in energy beside many of their compounds, so one that has been made can seem unstable, most of all where that element is among its competing phases.", "r²SCAN can give a metal moments that are too large, or that the real one lacks, and can choose the wrong order."], "values": {"plasma_frequency_eV": 6.48, "rms_fermi_velocity_1e5_m_per_s": 4.83, "resistivity_times_mean_free_path_1e-16_ohm_m2": 8.09, "lowest_plasma_frequency_eV": 6.32, "highest_plasma_frequency_eV": 6.56, "resistivity_times_mean_free_path_along_best_axis_1e-16_ohm_m2": 7.42, "resistivity_times_mean_free_path_along_worst_axis_1e-16_ohm_m2": 9.85, "spin_polarisation_of_current_percent": 70}, "structure": {"cell": {"a": 3.531, "c": 13.666}, "sites": [["Co", "2a", 0, 0, 0], ["Co", "4e", 0, 0, 0.2506], ["Co", "4f", 0, 0.5, 0.1247], ["Ni", "2b", 0, 0, 0.5], ["Ni", "4f", 0, 0.5, 0.6232]], "relaxed_in": "r²SCAN", "starting_structure": "a calculated one from the Alexandria database"}, "ground_state": {"method": "r²SCAN", "program": "dft", "energy_above_hull_meV_per_atom": 16, "magnetic_order": "ferromagnetic"}, "notes_on_the_results": {"notes": ["The plasma frequency is 6.56 eV in the ab plane and 6.32 along c, with a root mean square of 6.48.", "The resistivity times λ is 7.42 × 10⁻¹⁶ Ω m² in the ab plane and 9.85 along c, with a harmonic mean of 8.09.", "The mean plasma frequency is 5.97 eV for the majority spin and 2.51 eV for the minority spin, which add in squares. In these sums the two spins have 0.13 and 0.60 states per eV and atom, with root-mean-square velocities of 10.4 and 2.07 × 10⁵ m/s. With one relaxation time, the current's spin polarisation is 70%, in favour of the majority spin."]}, "run_times": {"this_property": ["r²SCAN single point with band energies, 22 runs (8 atoms, 1,125 k-points, spin-polarised): from 21 s (bands at 108 k-points) to 36 s (bands at 435 k-points) on 16 vCPUs (AMD EPYC), summing to 11 min.", "BoltzTraP2, band interpolation and Boltzmann transport, 4 runs (8 atoms): from 52 s (23 bands, 212 irreducible k-points) to 72 s (24 bands, 1,470 irreducible k-points) on 4 vCPUs (AMD EPYC), summing to 3.9 min.", "BoltzTraP2, band interpolation and Boltzmann transport (8 atoms, 24 bands, 4,350 irreducible k-points): 2.4 min on 32 vCPUs (Intel Xeon).", "Together these used 4.5 vCPU-hours."]}}